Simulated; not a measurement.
{"formula": "CH2N4", "space_group": "P1", "property": "Bader charges", "method": {"name": "r²SCAN+rVV10, with Bader's analysis of the density", "program": "our DFT code", "known_error": "In our tests on over 100 crystals, our DFT code's and VASP's mean charges of an element differed by 0.01 e in the median, and by about 0.3 e at most, in perchlorates, where our DFT code's match a calculation with all the electrons."}, "notes": ["Sites are numbered by element in the order of the structure's list, and are given only where an element's atoms differ by 0.05 e or more.", "A Bader charge is not an oxidation state: in a salt it's usually smaller, and in an alloy it also counts how the atoms share the space.", "Our own script averages the atoms' charges, and gives any maximum of the density on a bond between two like atoms of a non-metal or metalloid to those atoms.", "The remaining notes are on the crystal's structure and ground state.", "In a crystal of molecules, the gap in r²SCAN+rVV10 was typically 35 to 45% narrower than by G₀W₀ in our tests."], "structure": {"cell": {"a": 3.505, "b": 4.674, "c": 4.889, "alpha": 107.9, "beta": 107.6, "gamma": 98.49}, "sites": [["C", "1a", 0, 0, 0], ["H", "1a", 0.1217, 0.1305, 0.4937], ["H", "1a", 0.7945, 0.7685, 0.8949], ["N", "1a", 0.1347, 0.1655, 0.8563], ["N", "1a", 0.1579, 0.1718, 0.3014], ["N", "1a", 0.3786, 0.4423, 0.0782], ["N", "1a", 0.3929, 0.4483, 0.3467]], "relaxed_in": "r²SCAN+rVV10", "starting_structure": "a measured one from the Crystallography Open Database"}, "values": {"mean_charges_e": {"C": 1.09, "H": 0.39, "N": -0.47}, "charges_of_unlike_sites_e": {"H1": 0.57, "H2": 0.22, "N1": -0.79, "N2": -0.89, "N3": -0.11, "N4": -0.09}, "mean_basin_volumes_Å3": {"C": 8.1, "H": 3.5, "N": 13.7}}, "ground_state": {"method": "r²SCAN+rVV10", "program": "our DFT code", "energy_above_hull_meV_per_atom": 330, "magnetic_order": "none"}, "notes_on_the_results": {"notes": ["The remaining notes are on the crystal's structure and ground state.", "Its volume ends 8% smaller than in the measured structure from which it began. The calculation leaves out thermal and zero-point expansion."]}, "run_times": {"this_property": ["Our DFT code, r²SCAN+rVV10 single point with Bader charges (7 atoms, 616 k-points): 7 s on 16 vCPUs (AMD EPYC)."]}}